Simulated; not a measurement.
{"formula": "Mn4GeSe8", "space_group": "R-3m", "property": "relaxed structure and formation energy", "method": {"name": "r²SCAN", "program": "dft", "known_error": "On magnetic metals in our tests, it missed measured formation enthalpies by 0.08 eV per atom and volumes by 2% on average. Its competing phases and elements may have used any of our builds. Put on one zero, their energies agreed within 0.13 meV per atom in nine of ten, but about one magnetic run in fifty ended in another state."}, "notes": ["A learned potential took the relaxation's first steps, and DFT finished it. No distortion of lower symmetry was looked for, except any that an order of spins or orbitals brings, so the crystal may be unstable against one.", "The hull is built from a list of measured and predicted phases of these elements, in the same method. Most of those were relaxed by a learned potential and then loosely by DFT, which in a few left the potential's cell as it was.", "In our tests the cohesive energies of 22 transition metals missed by 0.4 eV per atom on average, and a compound carries its elements' errors in proportion.", "The states at the Fermi level are averaged over about 0.1 eV.", "A label such as Mn1 counts that element's sites, in the structure's order.", "Without a U, r²SCAN can turn an insulating sulfide or selenide with moments into a metal, as r²SCAN did GaV₄S₈ in our tests, though most such metals had no gap in HSE06 either.", "r²SCAN can give a metal moments that are too large, or that the real one lacks, and can choose the wrong order."], "caution": "Some of these results are doubtful; see the notes after them.", "structure": {"cell": {"a": 7.327, "c": 18.818}, "sites": [["Mn", "3a", 0, 0, 0], ["Mn", "9e", 0.5, 0, 0], ["Ge", "3b", 0, 0, 0.5], ["Se", "6c", 0, 0, 0.2605], ["Se", "18h", 0.1634, 0.8366, 0.5906]], "relaxed_in": "r²SCAN", "before_relaxation": {"source": "a calculated one from the Alexandria database", "space_group": "R-3m", "cell": {"a": 7.266, "c": 19.271}, "sites": [["Mn", "3a", 0, 0, 0], ["Mn", "9e", 0.5, 0, 0], ["Ge", "3b", 0, 0, 0.5], ["Se", "6c", 0, 0, 0.262], ["Se", "18h", 0.1641, 0.8359, 0.5922]]}}, "values": {"formation_energy_eV_per_atom": -0.617, "energy_above_hull_meV_per_atom": 57, "cohesive_energy_eV_per_atom": 3.46, "band_gap_eV": 0.0, "states_at_fermi_level_per_eV_per_atom": 0.38, "unenhanced_sommerfeld_coefficient_mJ_per_K2_per_mol_of_atoms": 0.89, "density_g_per_cm3": 5.26, "volume_Å3_per_atom": 22.44, "magnetic_order": "ferromagnetic", "kind_of_order_is_decided_in_this_method": true, "net_moment_μB_per_formula_unit": 14.0, "dimensions_of_bonding": 3, "is_polar": false, "nearest_neighbours_Å": {"Mn–Se": 2.52, "Ge–Se": 2.68}, "neighbours": {"Mn1": "6 Se at 2.59 Å [MnSe₆ octahedron]", "Mn2": "6 Se (2 at 2.52 and 4 at 2.54 Å) [MnSe₆ octahedron]", "Ge": "6 Se at 2.68 Å [GeSe₆ octahedron, angles 84 to 96°]", "Se1": "3 Mn at 2.52 Å", "Se2": "3 Mn (2 at 2.54 and 1 at 2.59 Å) and 1 Ge at 2.68 Å"}, "shortest_distances_of_other_pairs_Å": {"Mn–Mn": 3.66, "Mn–Ge": 3.78}, "lowest_mixture_of_other_formulas": [{"formula": "MnSe2", "space_group": "P-3m1", "share_of_atoms": 0.462, "formation_energy_eV_per_atom": -0.675, "structure_is_by_analogy": true}, {"formula": "MnSe", "space_group": "F-43m", "share_of_atoms": 0.308, "formation_energy_eV_per_atom": -0.94, "structure_is_from": "the Materials Project"}, {"formula": "GeSe2", "space_group": "P2_1/c", "share_of_atoms": 0.231, "formation_energy_eV_per_atom": -0.317, "structure_is_from": "the Materials Project"}], "energy_above_that_mixture_meV_per_atom": 57}, "notes_on_the_results": {"notes": ["Through its 6 Se, Mn1 shares edges with 6 Mn, and corners with 6 Ge. Through its 6 Se, Mn2 shares edges with 6 Mn and 2 Ge. Through its 6 Se, Ge shares edges with 6 Mn, and corners with 6 Mn.", "The formation energy is relative to antiferromagnetic δ-Mn (lower in r²SCAN than its usual form), diamond Ge and trigonal Se.", "Another structure of this formula, one built by analogy with a form of GeV₄Se₈, in space group F-43m, lies 7 meV per atom below the crystal. That structure has a formation energy of −0.624 eV per atom and 22.5 Å³ per atom, and is listed with 13 atoms in its primitive cell. On its own mesh of k-points, that structure's gap is zero in r²SCAN (a full calculation may find another magnetic order, and a gap that differs by about 1 eV).", "The MnSe₂ in the mixture lies 46 meV per atom below a measured form, which is in space group Pa-3 (COD 1010097).", "The MnSe in the mixture lies 40 meV per atom below its usual form, which is in space group Fm-3m (COD 1541251).", "The relaxed crystal is itself among the listed phases, one from Alexandria.", "The Mn ions lie on a symmetry axis and, by a rough count from the net moment, may have their d level partly filled, and no run started from a Jahn–Teller distortion that alternates from ion to ion. So r²SCAN could have missed a gap that needs such a distortion, or an order of the orbitals or charges."]}, "run_times": {"relaxation_and_ground_state": ["The learned potential PET-OMat, first guess at the structure, which DFT may not use (13 atoms): 7 s on 4 vCPUs (Intel Xeon).", "r²SCAN single point (13 atoms, 50 k-points, spin-polarised): 10 s on 4 vCPUs (AMD EPYC).", "r²SCAN single point, 15 runs (spin-polarised): from 9 s (13 atoms, 196 k-points, light settings) to 74 s (52 atoms, 100 k-points) on 16 vCPUs (AMD EPYC), summing to 6.0 min.", "r²SCAN relaxation, 2 runs (spin-polarised): 17 s (13 atoms, 162 k-points, 5 steps) and 2.6 min (52 atoms, 49 k-points, 8 steps) on 16 vCPUs (AMD EPYC).", "r²SCAN single point with band energies, 2 runs (13 atoms, 7×7×7 k-mesh, spin-polarised): 13 s (bands at 14 k-points) and 37 s (bands at 101 k-points) on 16 vCPUs (AMD EPYC).", "Together these used 2.6 vCPU-hours."]}}